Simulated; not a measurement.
{"property": "XPS core-level shifts at a defect", "host": "bulk 2H-MoS₂", "formula": "MoS2", "space_group": "P6_3/mmc", "defect": "W on a site of Mo", "symbol": "W_Mo(0)", "charge": 0, "series": ["Core-level shifts of the host's atoms around a guest on a site of Mo in bulk 2H-MoS₂"], "method": "Every value is calculated by DFT, and not measured, in the plane-wave PAW program VASP 6.6.1. The cell has 120 sites, on the measured lattice (Physical Review B 65, 0921051, 2002), with one mean-value k-point, a cutoff of 320 eV and the PAW files Mo_sv, S_GW and W_sv. The start is the lowest state of this charge in an earlier search of many sites, shapes and spins, in r²SCAN and HSE06. Its relaxation is in the meta-GGA r²SCAN, as a closed shell. That state's bonds, charges and core levels are used to choose at most three atoms, within 5.5 Å of the defect. On that structure, r²SCAN, the screened hybrid HSE06 and the GGA PBEsol give each one's binding energy as the difference of two total energies (ΔSCF), without and with a whole core hole. Its electron leaves the cell, the valence electrons relax, and the atoms and the other core electrons are held. The hole has no spin, and there is no spin–orbit coupling. Such an energy holds a constant of the PAW file, so only its shift is given, from a reference in the same supercell. Our own code aligns each cell with the perfect one by its far atoms' core levels, and takes out the potential of a charged defect's images, as Kumagai and Oba's point charges (Phys. Rev. B 89, 195205) in the crystal's calculated static permittivity. Bader charges are from critic2, with the smooth valence density summed in the whole density's basins, so they can differ from all-electron ones. The warm-ups start from neutral atoms' density, which in a charged cell draws a harmless warning from VASP's mixer (BRMIX).", "definitions": "A positive shift is to a higher binding energy. It's that between two peaks of one sample, with one Fermi level, in the limit of few defects. A defect that moves the Fermi level also moves all the peaks together, which isn't counted. A charged defect's own potential is counted, with no screening by free carriers or by a nearby defect of the other sign. The initial-state part is from the Kohn–Sham core level in the ground state, and the screening part is the rest, which is negative where the electrons screen the hole better than at the reference. The final state is the one that an SCF with a closed shell reached, and there are no satellites, widths or intensities. Few atoms lie beside a dilute defect, so a shift doesn't show that its peak could be seen. A small v is a vacancy.", "lab_check": "This method missed its lab check, whose mark was a mean miss of 25%. On 36 shifts of a host's atom with one or two known bonds changed, r²SCAN's mean miss was 0.63 eV, or 56% of the measured shifts' mean size (59% in HSE06 and 52% in PBEsol). Of the 34 that were measured at 0.3 eV or more, it gave 33 the right sign and 1 almost no shift, but it gave the smaller shift of Si–H in silicon the wrong sign. All are lines of O, C, Si, Ge or As, so no metal's line was checked, and none was measured at a lone defect in a bulk crystal. They are of the same bond at a surface, at an interface or in a film, where its strain, screening and charge differ. Our shift was too large in 13 of the 14 where our defect was charged (mostly O–H), and too small in 15 of the 22 where it was neutral. On 6 shifts between two forms of a guest, mostly in heavily doped or implanted samples, r²SCAN's mean miss was 2.55 eV (89%), with every sign right. Most of that miss is from two shifts in SiO₂ between forms of opposite charge, which it made about 2.5 times too large.", "known_error": "In our tests in r²SCAN, a cell about twice as large moved 35 shifts at 16 charged defects by a mean 0.02 eV (1.5% of their mean size) and at most 0.08, and 12 shifts at 6 neutral ones by a mean 0.04 eV (6%) and at most 0.15, at a deep defect in silicon. A cutoff of 600 eV with harder PAW files for the light elements moved 20 shifts by a mean 0.01 eV (0.7%). Like atoms' core levels in the perfect cells differ by up to 0.04 eV, and mostly by under 0.01, so a shift of under 0.1 eV means little. Searching 61 defects again, with three times the random moves, found a lower state at 7 of their 183 stable charges (4%).", "notes": ["W's own line isn't given, as this defect is the reference for W's other forms in this crystal.", "In our tests on a few gas molecules, the frozen core of this PAW file for S made S 2p shifts about 6% larger than all-electron ΔSCF's in PySCF.", "In our test on one pair of gas molecules, the frozen core of this PAW file for Mo made the Mo 3d shift 7% larger than all-electron ΔSCF's in PySCF."], "lines": [{"line": "S 2p", "atom": "S6", "which": "the S whose bonds the defect changes most, or one of several such, which is on or near a site of its own, 2.4 Å from the nearest part of the defect", "neighbours_in_r²SCAN": "1 W at 2.40 Å and 2 Mo at 2.41 Å", "Bader_charge_in_r²SCAN_e": -0.64, "against": "the line of S in the perfect crystal", "shift_eV": {"r²SCAN": 0.06, "HSE06": 0.06, "PBEsol": 0.05}, "agreement_between_methods": "The three methods agree that it's within 0.1 eV of zero. They span 0.01 eV.", "parts_in_r²SCAN_eV": {"initial_state": 0.01, "screening": 0.05}, "alignment_and_images_included_in_r²SCAN_eV": -0.01, "reference_sites_in_r²SCAN": [{"neighbours": "3 Mo at 2.40 Å", "Bader_charge_e": -0.62}]}, {"line": "Mo 3d", "atom": "Mo8", "which": "of the Mo at and around the defect, the one with the largest initial-state shift, which is on or near a site of its own, 3.2 Å from the nearest part of the defect", "neighbours_in_r²SCAN": "6 S at 2.40 to 2.41 Å", "Bader_charge_in_r²SCAN_e": 1.24, "against": "the line of Mo in the perfect crystal", "shift_eV": {"r²SCAN": -0.01, "HSE06": -0.02, "PBEsol": -0.01}, "agreement_between_methods": "The three methods agree that it's within 0.1 eV of zero. They span 0.01 eV.", "parts_in_r²SCAN_eV": {"initial_state": -0.01, "screening": 0.0}, "alignment_and_images_included_in_r²SCAN_eV": -0.01, "reference_sites_in_r²SCAN": [{"neighbours": "6 S at 2.40 Å", "Bader_charge_e": 1.24}]}], "structure_in_r²SCAN": {"shape": "One W lies on a 6-fold site of Mo, with 6 S at 2.40 Å.", "largest_force_eV_per_Å": 0.01, "triplet_above_the_closed_shell_at_this_structure_and_k_point_eV": 1.27, "nearest_and_most_shifted_atoms": {"columns": "atom, x, y and z (Å from the defect's middle), Bader charge (e), and initial-state shift (eV; Mo 3d and S 2p) from its own site in the perfect crystal, or for one of the defect's own atoms from its reference", "rows": ["W1 0.000 0.000 0.000 +1.39 –", "S2 1.583 -0.913 1.555 -0.64 +0.01", "S3 -1.583 -0.913 1.555 -0.64 +0.01", "S4 0.000 1.827 -1.556 -0.64 +0.01", "S5 -1.582 -0.914 -1.555 -0.64 +0.01", "S6 1.583 -0.914 -1.555 -0.64 +0.01", "S7 0.000 1.828 1.555 -0.64 +0.01", "Mo8 -3.171 0.004 0.000 +1.24 -0.01", "Mo9 3.172 0.005 0.000 +1.24 -0.01", "Mo10 1.589 2.745 -0.001 +1.24 -0.01", "Mo11 -1.582 -2.749 0.000 +1.24 -0.01", "Mo12 -1.589 2.745 -0.001 +1.24 -0.01", "Mo13 1.583 -2.749 0.000 +1.24 -0.01", "S14 0.000 -3.663 1.556 -0.62 +0.00", "S15 -3.172 1.833 1.555 -0.62 +0.00", "S16 -3.172 1.832 -1.557 -0.62 +0.00"]}, "primitive_cell_Å": ["3.1690 0.0000 0.0000", "-1.5845 2.7444 0.0000", "0.0000 0.0000 12.3240"], "supercell_matrix": [[4, 0, 0], [0, -1, -1], [3, 5, 0]], "nearest_image_Å": 12.7}, "run_times": ["r²SCAN relaxation in VASP, with core levels and a triplet's single point (120 atoms): 363 s on 16 vCPUs (AMD EPYC).", "r²SCAN relaxation of the perfect cell in VASP, with core levels (120 atoms): 196 s on 16 vCPUs (AMD EPYC).", "r²SCAN single point in VASP, and its Bader charges in critic2, 2 runs (120 atoms): 120 to 137 s each on 16 vCPUs (AMD EPYC).", "r²SCAN single points without a core hole and with each, in VASP, from a semilocal warm-up, 3 runs (120 atoms): 333 to 631 s each on 16 vCPUs (AMD EPYC, Intel Xeon).", "HSE06 single point without a core hole, in VASP, from a semilocal warm-up, 2 runs (120 atoms): 895 to 1,398 s each on 16 vCPUs (AMD EPYC).", "HSE06 single point with a core hole, in VASP, from a semilocal warm-up, 4 runs (120 atoms): 697 to 1,079 s each on 16 vCPUs (AMD EPYC).", "PBEsol single points without a core hole and with each, in VASP, from a semilocal warm-up, 3 runs (120 atoms): 154 to 296 s each on 16 vCPUs (AMD EPYC).", "PBEsol single point without a core hole, in VASP, from a semilocal warm-up (120 atoms): 152 s on 16 vCPUs (AMD EPYC)."]}